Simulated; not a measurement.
{"formula": "Ba2SrHf2O7", "space_group": "I4/mmm", "property": "refractive index and optical absorption", "method": {"name": "r²SCAN by independent particles, moved to HSE06's gap, without excitons, local fields, phonons or spin–orbit coupling", "program": "dft", "known_error": "In our tests on 54 crystals with direct gaps over 1.2 eV, it missed the refractive index measured below the gap by 3% on average, while Abbe numbers were about a quarter too high, and absorption near the edge was often only half the measured."}, "notes": ["Coordinates of k are in the reciprocal axes of the conventional cell.", "The remaining notes are on the crystal's structure and ground state.", "The gap in r²SCAN is typically 20 to 30% too narrow, by our tests."], "caution": "Some of these results are doubtful; see the notes after them.", "structure": {"cell": {"a": 4.145, "c": 21.689}, "sites": [["Ba", "4e", 0, 0, 0.1856], ["Sr", "2a", 0, 0, 0], ["Hf", "4e", 0, 0, 0.4048], ["O", "2b", 0, 0, 0.5], ["O", "4e", 0, 0, 0.3082], ["O", "8g", 0, 0.5, 0.093]], "relaxed_in": "r²SCAN", "starting_structure": "a calculated one from the Alexandria database"}, "values": {"refractive_index_at_long_wavelengths": 1.96, "electronic_permittivity": 3.84, "refractive_index_at_589_nm": 1.99, "refractive_index_at_589_nm_by_polarisation": {"across c": 1.99, "along c": 2.01}, "birefringence_at_long_wavelengths": 0.022, "birefringence_at_589_nm": 0.024, "abbe_number": 41, "onset_of_direct_absorption_at_1_per_μm_eV": 5.37, "onset_above_band_gap_eV": 0.21, "onset_of_direct_absorption_at_10_per_μm_eV": 6.1, "direct_absorption_at_589_nm_per_μm": 0, "efficiency_of_an_ideal_solar_cell_0.5_μm_thick_by_direct_absorption_percent": 0.0}, "ground_state": {"method": "r²SCAN", "program": "dft", "energy_above_hull_meV_per_atom": 36, "magnetic_order": "none"}, "notes_on_the_results": {"notes": ["Every transition is moved up by 1.05 eV, which makes the least direct gap 5.32 eV, as in HSE06. The band gap in HSE06 is 5.16 eV, and without phonons nothing is absorbed between the two.", "The transition across r²SCAN's least direct gap, at a point near k = (0.08, 0.08, 0), is weak: its Kane energy 2|p|²/m is 0.24 eV, as a mean over polarisations (0.35 across c and 0.00 along c). The first transition at that point whose mean Kane energy is 1 eV or more lies 1.00 eV higher.", "Some polarisation reaches 1 per μm at 5.34 eV, and at 5.55 eV all of them do, a spread of 0.21 eV. By axis, it is first reached at 5.34 eV across c and 5.55 eV along c.", "Up to 12 eV, the mean ε₂, smoothed, has peaks of 6.0 at 8.5 eV and 4.4 at 11.3 eV.", "Spin–orbit coupling, which is left out, narrows the least direct gap by 0.05 eV, and may move the onsets by as much.", "The onsets share the error of HSE06's gap. In our tests on crystals other than halides to which it gave 4 to 6 eV, HSE06 missed 14 measured band gaps by 0.4 eV on average, nearly always too narrow, and 28 edges of absorption by as much, either way."]}, "run_times": {"this_property": ["HSE06 single point with band energies (12 atoms, 25 k-points, bands at 8 k-points): 17 s on 16 vCPUs (AMD EPYC).", "r²SCAN single point with independent-particle optics, 2 runs (12 atoms, 100 k-points): 13 s (1 k-point for the optics, 48 empty bands) and 3.6 min (65 empty bands) on 4 vCPUs (AMD EPYC).", "Together these used 20 vCPU-minutes."]}}